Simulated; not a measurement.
{"formula": "Ca3RuGa3", "space_group": "C2/m", "property": "orbital make-up of the electronic states", "method": {"name": "r²SCAN, with Löwdin's projections of the states", "program": "our DFT code", "known_error": "In our tests on 61 crystals, our DFT code and VASP agreed within 0.05 eV on a centre and 1 point on a share nine times in ten, but another choice of orbitals often changes a share by 10 to 60% of itself, and typically moves a centre by 0.1 eV, or by 0.3 for an early metal's d and 0.7 for a metal's p."}, "notes": ["Our DFT code projects the states on free atoms' orbitals, made orthogonal by Löwdin's method, and our own script averages over energy, so counts and shares are approximate.", "A shell's centre is the mean energy of the middle 80% of its filled states, over all its element's atoms, and its marks are the means around their 10% and 90% points. Its count includes its share of the bonds, so a formally empty shell has one too.", "Energies are from the Fermi level, and states are counted down to −12 eV, or −17 for Ga 4s and Ga 4p. A shell may have gaps between its marks, so its centre is a mean and needn't be a level. Weight in a distant band can pull a mark far out, and the centre too.", "Densities of states are of both spins, and are converged to about 5%, except beside narrow peaks and in dips. Those at the Fermi level are averaged over about 0.1 eV, so beside a steep edge they take in its tail.", "The rest of the states lies in shells that aren't named, such as most elements' outer s, or in no orbital, as between the atoms. Most metals' empty p shells aren't projected on, so their neighbours' counts and shares take in part of that weight.", "The empty d shell of Ca is projected on for the shares, and not for the counts.", "The d shell of Ca is wide enough to take in part of the neighbours' states, so its weight at the Fermi level can be too high."], "values": {"filled_shells": {"Ru 4d": {"electrons_per_atom": 7.7, "centre_eV": -1.77, "lower_mark_eV": -3.5, "upper_mark_eV": -0.6}, "Ga 4s": {"electrons_per_atom": 1.4, "centre_eV": -6.17, "lower_mark_eV": -7.9, "upper_mark_eV": -2.7}, "Ga 4p": {"electrons_per_atom": 2.7, "centre_eV": -1.86, "lower_mark_eV": -4.7, "upper_mark_eV": -0.3}}, "states_at_the_fermi_level_per_eV_per_atom": 0.57, "mean_states_per_eV_per_atom_in_ranges_from_the_fermi_level": {"−1.5 to 0 eV": 0.73, "−0.3 to 0 eV": 0.63, "0 to 0.3 eV": 0.58, "0 to 1.5 eV": 0.55}, "shares_at_the_fermi_level_percent": {"Ga 4p": 40, "Ca 3d": 28, "Ru 4d": 22, "Ga 4s": 3, "the rest": 7}, "states_at_the_fermi_level_per_eV_per_atom_of_its_element": {"Ca 3d": 0.37, "Ru 4d": 0.87, "Ga 4s": 0.039, "Ga 4p": 0.53}}, "structure": {"cell": {"a": 10.778, "b": 4.439, "c": 14.764, "beta": 111.27}, "sites": [["Ca", "4i", 0.026, 0, 0.3873], ["Ca", "4i", 0.1025, 0, 0.9241], ["Ca", "4i", 0.2565, 0, 0.2319], ["Ru", "4i", 0.2628, 0, 0.5904], ["Ga", "4i", 0.3455, 0, 0.4524], ["Ga", "4i", 0.3964, 0, 0.9221], ["Ga", "4i", 0.4289, 0, 0.7559]], "relaxed_in": "r²SCAN", "starting_structure": "a calculated one from the Alexandria database"}, "ground_state": {"method": "r²SCAN", "program": "our DFT code", "energy_above_hull_meV_per_atom": 21, "magnetic_order": "none"}, "notes_on_the_results": {"notes": ["Within 1.5 eV of the Fermi level the density of states, per eV and atom and averaged over about 0.1 eV, is highest (1.08) at the lower end of that range. Within 1.5 eV of the Fermi level it is lowest (0.44) at +1.00 eV."]}, "run_times": {"this_property": ["Our DFT code, r²SCAN single point with density of states, 2 runs (14 atoms, 9×9×9 k-mesh, 16×16×16 k-mesh for the density of states): 3.1 to 4.3 min each on 16 vCPUs (AMD EPYC).", "Of these, the runs added for the analysis of the shells (methods run: r²SCAN) used 50 vCPU-minutes.", "Of these, the runs added for the analysis of the Fermi level (methods run: r²SCAN) used 68 vCPU-minutes.", "A calculation may also rest on runs that weren't added for it."]}}